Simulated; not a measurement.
{"material": "amorphous Nb₂O₅", "defect": "Ga in place of Nb", "method": "These results are calculated by density functional theory, in the hybrid HSE06 unless a key names another functional. The film is modelled by 6 periodic cells, with no surface, which were chosen from 8 for a low energy and a wide gap. First the learned potential PET-MAD-S 1.6 quenched them from the melt at about 60 K/ps, with springs to keep hot anions from pairing. r²SCAN then aged each by keeping whichever of over 100 local disturbances lowered it, and r²SCAN+rVV10 relaxed it to zero stress. Plain r²SCAN then relaxed its atoms once more. Each site is a random Nb atom of a cell. The film only relaxes about the defect, and isn't melted or annealed with it, so an impurity that was there during growth may be bonded otherwise. Our plane-wave PAW DFT code relaxed each charge at fixed volume and spin, first in r²SCAN (500 eV) from distorted starts and from the neighbouring charges' structures, and then in HSE06 (450 eV) from the best of those, at Γ. Spin–orbit coupling and zero-point motion are left out. Charged cells have Kumagai and Oba's correction, and vertical levels that of Gake et al., both in our own code, with the film's dielectric constants from perturbation theory in r²SCAN, at Γ in one to three of its cells.", "known_error": "In our tests, mostly on vacancies, H and main-group guests in oxides and nitrides, a site's thermodynamic level in HSE06 moved by 0.05 eV in VASP at the same structures (root mean square), by 0.2 in a cell four times as large, and by 0.2 with 60% more starts, which moved a mean of six sites by 0.1. Most hardly moved, and a few by 1 eV or more. Those starts moved HSE06's vertical levels by 0.4 eV, and formation energies in both HSE06 and r²SCAN by 0.2, apart from two sites in Si₃N₄. Where we compared them, HSE06's gaps of such cells lay from about 1.5 eV under measured ones (SiO₂ and AlN) to about 1 over (Nb₂O₅), so whether a level near an edge is in a real film's gap isn't settled.", "check_against_measurements": "In HSE06, eleven vertical levels in amorphous oxides were 0.9 eV from measured absorption, photoemission and detrapping energies (root mean square), which misses our bar of 0.6, though an absorption also has the attraction that these leave out. The error in a change was 1.2 eV, against 2.1 for predicting none. HSE06's thermodynamic levels in two silicate glasses failed against redox potentials in melts: under 80% of pairs were in order, and changes were worse than predicting none. A melt compensates each charge and these cells don't, and the errors follow the defect's charge, by about 1 eV for each unit.", "warnings": ["Some of these results are doubtful; see the notes after them."], "definitions": "A level is the Fermi level at which two relaxed charges are equal in energy, whatever barrier lies between them. A vertical level keeps the atoms of its first charge, and has no attraction between electron and hole. Each method's edges are its own highest filled and lowest empty levels of the same cell with nothing added. They can be tail states, and they and the film's own traps can lie on the miscoordinated atoms that a fast quench leaves. U is the level at which a charge gains an electron less that at which it loses one. It is given only at sites where every carrier is on or beside the defect, and the spin on the Ga changes in both steps with no bond between anions made or broken, so its mean needn't be the difference of the mean levels. A carrier counts as spread if under about half of it lies in a sphere of 15 atoms' volume. So small a cell can't hold a shallow, hydrogen-like state. A state with no unpaired electron is spin-restricted. Each method has its own state of each charge, which is the lowest that it found, except that one with a spread carrier has to be 0.7 eV lower to count, and one with a carrier trapped elsewhere 0.5 eV. Charges that weren't tried can be lower, as the film itself can trap further carriers. A bond is any contact within 0.45 Å of the covalent radii's sum that no third atom bridges at over 80°. Formation energies have the Fermi level at the method's own valence edge, and exchange atoms with α-Ga and bcc Nb. They leave out what the glass itself gained, where undoing the defect shows a gain. If the Ga held all the change, its formal valence would be the charge plus 5. An atom's spin or share is that in its Voronoi cell.", "charges_tried": ["0", "−1", "−2", "−3", "−4"], "site": "1 of 6", "place_angstrom": [1.31, 6.14, 6.34], "bonds_of_the_Nb_that_was_there_in_r2scan": "O at 1.90, O at 1.90, O at 1.97, O at 2.00, O at 2.04, O at 2.07 Å", "the_host_cells_atoms_by_number_of_bonds_in_r2scan": {"Nb": {"5": 5, "6": 20, "7": 5}, "O": {"2": 46, "3": 28, "4": 1}}, "structure_before_relaxing_made_from_the_r2scan_host": {"lattice_angstrom": [[11.512, -0.015, 0.574], [-0.01, 10.748, 0.64], [0.573, 0.649, 11.351]], "positions_angstrom": {"Nb1": [6.66, 9.51, 2.52], "Nb2": [5.42, 9.87, 7.7], "Nb3": [1.35, 2.4, 8.86], "Nb4": [9.35, 10.82, 0.12], "Nb5": [4.85, 7.41, 5.69], "Nb6": [8.28, 1.23, 5.79], "Nb7": [1.37, 9.52, 9.82], "Nb8": [2.93, 7.28, 12.13], "Nb9": [6.07, 6.37, 10.17], "Nb10": [9.18, 4.32, 4.48], "Nb11": [0.21, 3.39, 5.44], "Nb12": [8.45, 7.42, 4.72], "Nb13": [11.64, 7.8, 3.93], "Nb14": [4.45, 2.54, 7.27], "Nb15": [4.84, 9.69, 11.32], "Nb16": [7.38, 2.85, 9.11], "Nb17": [4.88, 6.33, 2.7], "Nb18": [8.22, 8.67, 9.58], "Nb19": [0.41, 5.66, 10.1], "Nb20": [8.89, 1.68, 2.22], "Nb21": [4.58, 11.41, 5.07], "Nb22": [0.83, 11.32, 3.8], "Nb23": [3.16, 1.67, 0.41], "Nb24": [9.33, 5.88, 8.01], "Nb25": [3.36, 6.82, 8.75], "Nb26": [10.09, 7.29, 0.98], "Nb27": [10.92, 9.35, 7.28], "Nb28": [5.66, 3.29, 1.01], "Nb29": [5.6, 3.68, 4.57], "O30": [0.55, 2.57, 7.08], "O31": [9.12, 7.92, 11.44], "O32": [4.17, 7.73, 4.01], "O33": [11.04, 6.0, 12.29], "O34": [8.21, 5.82, 3.73], "O35": [5.47, 10.42, 3.51], "O36": [7.19, 9.56, 8.24], "O37": [9.99, 12.15, 1.37], "O38": [10.49, 0.82, -1.7], "O39": [3.96, 7.71, 1.37], "O40": [9.75, 2.8, 5.75], "O41": [4.13, 2.53, 5.24], "O42": [11.93, 7.79, 10.79], "O43": [4.77, 5.55, 8.98], "O44": [2.79, 2.76, 10.28], "O45": [1.93, 0.61, 9.08], "O46": [2.37, 6.08, 10.71], "O47": [7.7, 6.59, 9.14], "O48": [9.35, 10.58, 6.9], "O49": [2.84, 3.19, 7.82], "O50": [5.41, 2.15, 3.33], "O51": [1.75, 4.51, 5.46], "O52": [2.94, 11.13, 4.53], "O53": [3.98, 11.17, 11.95], "O54": [4.82, 10.13, 9.47], "O55": [0.87, 9.41, 3.04], "O56": [3.27, 6.6, 6.67], "O57": [9.48, 3.37, 2.92], "O58": [10.19, 8.12, 5.31], "O59": [9.85, 7.58, 2.89], "O60": [4.17, 11.39, 7.31], "O61": [8.54, 4.27, 8.42], "O62": [0.89, 2.18, 4.26], "O63": [4.3, 7.54, 10.4], "O64": [8.35, 1.92, 10.3], "O65": [7.4, 3.32, 4.95], "O66": [10.93, 4.8, 4.67], "O67": [11.14, 9.9, 11.85], "O68": [8.16, 10.55, 1.92], "O69": [0.44, 10.28, 5.51], "O70": [10.45, 5.92, 9.6], "O71": [6.74, 7.34, 5.71], "O72": [7.89, 1.93, 7.56], "O73": [4.99, 5.6, 4.65], "O74": [9.43, 8.01, 8.16], "O75": [6.58, 8.27, 10.51], "O76": [-0.81, 0.88, 2.57], "O77": [0.7, 6.99, 1.65], "O78": [1.66, 5.92, 8.36], "O79": [6.46, 0.56, 5.78], "O80": [6.72, 4.38, 10.44], "O81": [8.93, 10.21, 10.26], "O82": [5.55, 2.26, 8.82], "O83": [5.95, 6.1, 12.02], "O84": [4.77, 9.42, 5.85], "O85": [6.32, 7.53, 2.49], "O86": [0.52, 3.81, 9.87], "O87": [3.72, 3.36, 1.14], "O88": [3.06, 5.69, 2.24], "O89": [11.55, 9.89, 8.91], "O90": [4.96, 7.95, 7.81], "O91": [5.75, 4.5, 2.75], "O92": [1.84, 1.26, 1.68], "O93": [11.93, 7.75, 7.34], "O94": [2.58, 9.11, 11.28], "O95": [8.25, 1.01, 3.88], "O96": [8.87, 5.9, 6.17], "O97": [5.19, 1.59, 0.39], "O98": [5.5, 3.93, 6.63], "O99": [2.48, 8.59, 8.67], "O100": [11.13, 5.18, 7.26], "O101": [6.44, 10.24, 12.13], "O102": [7.82, 9.0, 4.05], "O103": [1.27, 6.96, 4.52], "O104": [7.43, 2.61, 1.48], "Ga105": [1.31, 6.14, 6.34]}}, "gap_in_hse06_ev": 4.23, "gap_in_r2scan_ev": 3.12, "levels": [{"charges": "0/−1", "above_valence_edge_in_hse06_ev": 1.94, "below_conduction_edge_in_hse06_ev": 2.29, "above_valence_edge_in_r2scan_ev": 1.48, "notes_on_hse06": ["Here a carrier lies mainly on the film's atoms beyond the defect's first neighbours at charge 0 and −1, in a trap that the film has anyway or that the defect made."]}, {"charges": "−1/−2", "above_valence_edge_in_hse06_ev": 1.33, "below_conduction_edge_in_hse06_ev": 2.9, "above_valence_edge_in_r2scan_ev": 0.18, "notes_on_hse06": ["Here a carrier lies mainly on the film's atoms beyond the defect's first neighbours at charge −1, in a trap that the film has anyway or that the defect made."]}, {"charges": "−2/−3", "above_valence_edge_in_hse06_ev": 4.04, "below_conduction_edge_in_hse06_ev": 0.19, "above_valence_edge_in_r2scan_ev": 3.18, "notes_on_hse06": ["Here a carrier lies mainly on the film's atoms beyond the defect's first neighbours at charge −3, in a trap that the film has anyway or that the defect made."]}, {"charges": "−3/−4", "above_valence_edge_in_hse06_ev": 4.13, "below_conduction_edge_in_hse06_ev": 0.1, "above_valence_edge_in_r2scan_ev": 3.36, "notes_on_hse06": ["Here a carrier lies mainly on the film's atoms beyond the defect's first neighbours at charge −3 and −4, in a trap that the film has anyway or that the defect made."]}, {"charges": "0/−2", "above_valence_edge_in_hse06_ev": 1.64, "below_conduction_edge_in_hse06_ev": 2.6, "above_valence_edge_in_r2scan_ev": 0.83, "notes_on_hse06": ["Here a carrier lies mainly on the film's atoms beyond the defect's first neighbours at charge 0, in a trap that the film has anyway or that the defect made."]}], "states_in_hse06": [{"charge": "0", "unpaired_electrons": 0, "carriers": "some trapped elsewhere in the film", "lowest_of_the_charges_tried_at_fermi_levels": "below 1.64 eV", "formation_energy_in_r2scan_ev": 5.87, "bonds_of_the_added_Ga": "O at 1.81, O at 1.81, O at 1.83, O at 1.86 Å", "new_bonds_between_anions": ["O87–O97 at 1.48 Å"], "trapped_pairs": [{"what": "two holes, in a new bond", "mainly_on": [{"atom": "O87", "from_the_added_atom_angstrom": 6.7, "bonds": "O at 1.48, Nb at 2.01, Nb at 2.14 Å"}, {"atom": "O97", "from_the_added_atom_angstrom": 7.7, "bonds": "O at 1.48, Nb at 2.06, Nb at 2.11 Å"}]}], "other_minima": [{"uncorrected_energy_over_this_in_hse06_ev": 0.57, "unpaired_electrons": 0, "carriers": "on or beside the defect"}], "unpaired_electrons_tried_in_either_method": [0, 2], "starts": {"HSE06": 5, "r²SCAN": 18}, "largest_force_ev_per_angstrom": 0.017, "relaxed_positions_of_atoms_that_moved_over_0.15_angstrom": {"Nb1": [6.56, 9.47, 2.67], "Nb3": [1.15, 2.27, 8.76], "Nb5": [4.95, 7.53, 5.54], "Nb6": [8.31, 1.08, 5.93], "Nb7": [1.52, 9.39, 9.69], "Nb9": [6.11, 6.22, 10.14], "Nb10": [9.15, 4.08, 4.31], "Nb11": [0.1, 3.64, 5.62], "Nb12": [8.62, 7.42, 4.7], "Nb13": [11.71, 8.08, 3.76], "Nb15": [4.76, 9.81, 11.38], "Nb17": [5.05, 6.52, 2.52], "Nb18": [8.12, 8.66, 9.7], "Nb20": [8.89, 1.46, 2.31], "Nb21": [4.49, 11.28, 5.09], "Nb22": [0.68, 11.45, 4.05], "Nb23": [2.74, 1.59, 0.47], "Nb25": [3.57, 6.8, 8.49], "Nb27": [10.97, 9.09, 7.28], "Nb28": [5.85, 3.53, 1.33], "Nb29": [5.47, 3.96, 4.49], "O30": [0.55, 2.4, 7.0], "O32": [4.85, 8.15, 3.73], "O34": [8.38, 5.79, 3.86], "O35": [5.51, 10.75, 3.59], "O37": [10.0, 11.95, 1.44], "O38": [10.33, 0.72, -1.79], "O39": [4.04, 7.69, 1.24], "O40": [9.56, 2.69, 5.64], "O41": [4.45, 2.37, 5.14], "O42": [12.11, 7.78, 10.89], "O43": [5.08, 5.6, 8.68], "O44": [2.35, 2.6, 10.39], "O45": [1.8, 0.5, 9.07], "O46": [2.06, 5.67, 11.36], "O47": [7.79, 6.61, 9.3], "O49": [2.82, 3.01, 7.89], "O50": [4.99, 2.83, 2.9], "O51": [1.58, 4.69, 5.63], "O53": [3.76, 11.21, 12.13], "O55": [0.83, 9.72, 2.85], "O56": [3.33, 6.77, 6.47], "O57": [9.49, 3.27, 2.73], "O58": [10.32, 8.26, 5.18], "O61": [8.3, 4.38, 8.36], "O62": [0.69, 2.28, 4.33], "O63": [4.1, 7.02, 10.37], "O65": [7.2, 3.59, 4.89], "O66": [10.78, 4.78, 4.71], "O68": [8.01, 10.55, 2.04], "O70": [10.61, 6.1, 9.53], "O71": [6.69, 7.18, 5.6], "O73": [4.67, 5.82, 4.4], "O74": [9.45, 8.15, 8.34], "O75": [6.42, 8.2, 10.49], "O76": [-1.0, 0.83, 2.74], "O77": [0.69, 7.14, 1.56], "O78": [2.01, 5.93, 8.75], "O81": [8.67, 10.21, 10.51], "O82": [5.6, 2.47, 8.64], "O84": [4.63, 9.48, 5.86], "O85": [6.58, 7.6, 2.13], "O86": [0.35, 3.81, 9.63], "O87": [3.94, 3.2, 0.41], "O88": [3.22, 5.67, 2.14], "O89": [11.66, 9.69, 8.85], "O90": [5.14, 8.03, 7.66], "O91": [6.19, 4.88, 2.8], "O92": [1.64, 1.59, 1.89], "O93": [11.87, 7.48, 7.24], "O94": [2.76, 9.04, 11.16], "O95": [8.08, 1.16, 3.95], "O96": [8.92, 6.5, 6.38], "O97": [4.76, 1.97, 0.4], "O98": [5.07, 4.2, 6.42], "O99": [2.69, 8.59, 8.53], "O100": [10.61, 4.71, 7.37], "O101": [6.24, 10.42, 12.29], "O102": [7.7, 8.95, 4.14], "O103": [1.5, 7.3, 4.17], "Ga105": [1.62, 6.49, 5.79]}}, {"charge": "−1", "unpaired_electrons": 1, "carriers": "some trapped elsewhere in the film", "formation_energy_in_r2scan_ev": 7.35, "correction_included_in_hse06_ev": 0.19, "bonds_of_the_added_Ga": "O at 1.80, O at 1.81, O at 1.82, O at 1.86 Å", "atoms_with_most_spin": [{"atom": "O97", "spin": 0.52, "from_the_added_atom_angstrom": 7.9, "bonds": "Nb at 1.95, Nb at 2.05 Å"}, {"atom": "O87", "spin": 0.5, "from_the_added_atom_angstrom": 6.1, "bonds": "Nb at 1.99, Nb at 2.01 Å"}], "other_minima": [{"uncorrected_energy_over_this_in_hse06_ev": 0.18, "unpaired_electrons": 1}, {"uncorrected_energy_over_this_in_hse06_ev": 0.82, "unpaired_electrons": 1, "carriers": "on or beside the defect"}, {"uncorrected_energy_over_this_in_hse06_ev": 1.97, "unpaired_electrons": 1}], "unpaired_electrons_tried_in_either_method": [1], "starts": {"HSE06": 5, "r²SCAN": 15}, "largest_force_ev_per_angstrom": 0.03, "relaxed_positions_of_atoms_that_moved_over_0.15_angstrom": {"Nb5": [4.88, 7.54, 5.54], "Nb10": [9.2, 4.1, 4.32], "Nb11": [0.14, 3.54, 5.65], "Nb13": [11.63, 8.05, 3.78], "Nb20": [8.93, 1.51, 2.24], "Nb22": [0.76, 11.44, 4.01], "Nb23": [2.96, 1.57, 0.51], "Nb25": [3.5, 6.84, 8.52], "Nb27": [10.98, 9.12, 7.27], "Nb28": [5.81, 3.35, 1.13], "O30": [0.65, 2.44, 7.09], "O32": [4.3, 7.86, 3.85], "O33": [10.9, 6.02, 12.22], "O34": [8.33, 5.75, 3.84], "O37": [10.07, 11.94, 1.44], "O39": [4.02, 7.63, 1.23], "O40": [9.69, 2.64, 5.61], "O43": [5.02, 5.62, 8.73], "O44": [2.66, 2.69, 10.38], "O46": [2.05, 5.72, 11.38], "O47": [7.79, 6.59, 9.37], "O51": [1.55, 4.68, 5.7], "O53": [3.88, 11.16, 12.07], "O55": [0.82, 9.66, 2.9], "O56": [3.28, 6.75, 6.49], "O57": [9.54, 3.29, 2.74], "O58": [10.24, 8.23, 5.2], "O61": [8.17, 4.38, 8.34], "O62": [0.81, 2.26, 4.37], "O63": [4.06, 7.09, 10.38], "O70": [10.57, 6.0, 9.55], "O71": [6.67, 7.3, 5.54], "O72": [8.04, 1.82, 7.59], "O73": [4.87, 5.62, 4.53], "O74": [9.45, 8.11, 8.35], "O75": [6.39, 8.21, 10.45], "O76": [-0.89, 0.9, 2.73], "O77": [0.62, 7.15, 1.56], "O78": [1.96, 5.92, 8.76], "O81": [8.78, 10.22, 10.36], "O89": [11.64, 9.74, 8.85], "O90": [5.04, 8.05, 7.68], "O91": [5.92, 4.55, 2.75], "O92": [1.69, 1.43, 1.8], "O93": [11.86, 7.49, 7.26], "O94": [2.69, 9.04, 11.19], "O96": [8.84, 6.45, 6.39], "O97": [5.0, 1.65, 0.62], "O100": [10.54, 4.64, 7.38], "O103": [1.38, 7.21, 4.18], "Ga105": [1.57, 6.47, 5.82]}}, {"charge": "−2", "unpaired_electrons": 0, "lowest_of_the_charges_tried_at_fermi_levels": "above 1.64 eV and below 4.04 eV", "formation_energy_in_r2scan_ev": 7.53, "correction_included_in_hse06_ev": 0.34, "bonds_of_the_added_Ga": "O at 1.79, O at 1.81, O at 1.82, O at 1.86 Å", "other_minima": [{"uncorrected_energy_over_this_in_hse06_ev": 0.36, "unpaired_electrons": 0}], "unpaired_electrons_tried_in_either_method": [0, 2], "starts": {"HSE06": 3, "r²SCAN": 12}, "largest_force_ev_per_angstrom": 0.016, "relaxed_positions_of_atoms_that_moved_over_0.15_angstrom": {"Nb5": [4.87, 7.55, 5.54], "Nb10": [9.21, 4.11, 4.33], "Nb11": [0.15, 3.53, 5.66], "Nb13": [11.63, 8.06, 3.79], "Nb22": [0.77, 11.47, 3.96], "Nb23": [3.08, 1.72, 0.54], "Nb25": [3.51, 6.85, 8.53], "Nb27": [10.99, 9.14, 7.25], "O30": [0.67, 2.48, 7.13], "O32": [4.32, 7.88, 3.85], "O33": [10.9, 6.04, 12.24], "O34": [8.33, 5.76, 3.86], "O37": [10.02, 11.99, 1.43], "O39": [4.03, 7.65, 1.22], "O40": [9.69, 2.65, 5.63], "O43": [5.03, 5.64, 8.71], "O46": [2.05, 5.74, 11.4], "O47": [7.82, 6.58, 9.4], "O51": [1.56, 4.69, 5.7], "O53": [3.9, 11.19, 12.14], "O55": [0.82, 9.66, 2.9], "O56": [3.28, 6.77, 6.48], "O57": [9.55, 3.31, 2.75], "O58": [10.24, 8.24, 5.21], "O61": [8.18, 4.38, 8.34], "O62": [0.82, 2.25, 4.41], "O63": [4.04, 7.09, 10.38], "O70": [10.58, 6.0, 9.57], "O71": [6.67, 7.28, 5.56], "O72": [8.04, 1.84, 7.6], "O73": [4.87, 5.62, 4.52], "O74": [9.46, 8.11, 8.36], "O75": [6.4, 8.2, 10.43], "O76": [-0.85, 0.94, 2.7], "O77": [0.61, 7.18, 1.56], "O78": [1.96, 5.93, 8.77], "O89": [11.65, 9.77, 8.85], "O90": [5.03, 8.07, 7.7], "O92": [1.78, 1.43, 1.83], "O93": [11.85, 7.5, 7.27], "O96": [8.85, 6.46, 6.41], "O100": [10.55, 4.65, 7.39], "O103": [1.37, 7.22, 4.19], "Ga105": [1.56, 6.48, 5.83]}}, {"charge": "−3", "unpaired_electrons": 1, "carriers": "some trapped elsewhere in the film", "lowest_of_the_charges_tried_at_fermi_levels": "above 4.04 eV and below 4.13 eV", "formation_energy_in_r2scan_ev": 10.71, "correction_included_in_hse06_ev": 0.61, "bonds_of_the_added_Ga": "O at 1.79, O at 1.81, O at 1.82, O at 1.86 Å", "atoms_with_most_spin": [{"atom": "Nb3", "spin": 0.47, "from_the_added_atom_angstrom": 5.1, "bonds": "O at 1.93, O at 1.94, O at 1.94, O at 2.02, O at 2.05, O at 2.11 Å"}, {"atom": "Nb7", "spin": 0.13, "from_the_added_atom_angstrom": 5.0, "bonds": "O at 1.86, O at 1.89, O at 1.96, O at 2.01, O at 2.02, O at 2.23 Å"}], "unpaired_electrons_tried_in_either_method": [1], "starts": {"HSE06": 3, "r²SCAN": 17}, "largest_force_ev_per_angstrom": 0.017, "relaxed_positions_of_atoms_that_moved_over_0.15_angstrom": {"Nb5": [4.87, 7.54, 5.55], "Nb10": [9.22, 4.11, 4.3], "Nb11": [0.16, 3.53, 5.65], "Nb13": [11.62, 8.07, 3.79], "Nb20": [8.84, 1.53, 2.21], "Nb22": [0.77, 11.46, 3.94], "Nb25": [3.44, 6.89, 8.54], "Nb27": [11.0, 9.14, 7.25], "O32": [4.33, 7.87, 3.85], "O33": [10.87, 6.02, 12.28], "O34": [8.33, 5.75, 3.84], "O37": [10.02, 11.96, 1.43], "O39": [4.04, 7.63, 1.23], "O40": [9.7, 2.65, 5.6], "O42": [12.05, 7.71, 10.89], "O43": [5.02, 5.67, 8.71], "O45": [1.85, 0.54, 9.2], "O46": [2.05, 5.72, 11.44], "O47": [7.8, 6.58, 9.38], "O51": [1.56, 4.69, 5.67], "O53": [3.91, 11.17, 12.15], "O55": [0.82, 9.66, 2.87], "O56": [3.27, 6.77, 6.49], "O57": [9.56, 3.28, 2.73], "O58": [10.23, 8.25, 5.2], "O61": [8.18, 4.39, 8.33], "O63": [4.03, 7.07, 10.39], "O71": [6.66, 7.26, 5.56], "O72": [8.06, 1.85, 7.6], "O73": [4.86, 5.61, 4.52], "O74": [9.47, 8.11, 8.37], "O75": [6.39, 8.2, 10.42], "O76": [-0.87, 0.91, 2.7], "O77": [0.6, 7.15, 1.58], "O78": [1.94, 5.9, 8.78], "O81": [8.8, 10.23, 10.35], "O89": [11.66, 9.76, 8.83], "O90": [5.01, 8.08, 7.69], "O91": [5.9, 4.54, 2.72], "O92": [1.76, 1.42, 1.8], "O93": [11.84, 7.48, 7.27], "O96": [8.84, 6.5, 6.4], "O100": [10.53, 4.67, 7.33], "O103": [1.38, 7.25, 4.2], "Ga105": [1.56, 6.48, 5.82]}}, {"charge": "−4", "unpaired_electrons": 2, "carriers": "some trapped elsewhere in the film", "lowest_of_the_charges_tried_at_fermi_levels": "above 4.13 eV", "formation_energy_in_r2scan_ev": 14.07, "correction_included_in_hse06_ev": 0.77, "bonds_of_the_added_Ga": "O at 1.78, O at 1.81, O at 1.82, O at 1.86 Å", "atoms_with_most_spin": [{"atom": "Nb6", "spin": 0.56, "from_the_added_atom_angstrom": 7.1, "bonds": "O at 1.81, O at 1.97, O at 1.99, O at 2.04, O at 2.10, O at 2.73 Å"}, {"atom": "Nb3", "spin": 0.48, "from_the_added_atom_angstrom": 5.1, "bonds": "O at 1.93, O at 1.94, O at 1.95, O at 2.02, O at 2.05, O at 2.11 Å"}, {"atom": "Nb7", "spin": 0.13, "from_the_added_atom_angstrom": 5.0, "bonds": "O at 1.86, O at 1.90, O at 1.96, O at 2.01, O at 2.01, O at 2.20 Å"}, {"atom": "Nb16", "spin": 0.12, "from_the_added_atom_angstrom": 7.2, "bonds": "O at 1.81, O at 1.83, O at 1.88, O at 1.95, O at 2.24 Å"}], "other_minima": [{"uncorrected_energy_over_this_in_hse06_ev": 0.27, "unpaired_electrons": 0}], "unpaired_electrons_tried_in_either_method": [0, 2], "starts": {"HSE06": 2, "r²SCAN": 33}, "largest_force_ev_per_angstrom": 0.017, "relaxed_positions_of_atoms_that_moved_over_0.15_angstrom": {"Nb5": [4.87, 7.53, 5.55], "Nb6": [8.39, 1.08, 5.85], "Nb10": [9.26, 4.06, 4.28], "Nb11": [0.15, 3.51, 5.63], "Nb13": [11.63, 8.05, 3.78], "Nb20": [8.83, 1.51, 2.21], "Nb22": [0.78, 11.45, 3.94], "Nb25": [3.45, 6.89, 8.53], "Nb27": [11.02, 9.13, 7.25], "O32": [4.33, 7.87, 3.85], "O33": [10.88, 6.02, 12.27], "O34": [8.35, 5.74, 3.85], "O37": [10.06, 11.91, 1.42], "O39": [4.04, 7.62, 1.23], "O40": [9.74, 2.68, 5.6], "O42": [12.06, 7.7, 10.88], "O43": [5.03, 5.68, 8.7], "O45": [1.86, 0.54, 9.21], "O46": [2.06, 5.71, 11.44], "O47": [7.8, 6.6, 9.38], "O48": [9.47, 10.44, 6.85], "O51": [1.56, 4.68, 5.63], "O53": [3.92, 11.17, 12.14], "O55": [0.83, 9.65, 2.85], "O56": [3.27, 6.75, 6.49], "O57": [9.58, 3.28, 2.69], "O58": [10.26, 8.22, 5.19], "O61": [8.19, 4.4, 8.31], "O63": [4.03, 7.06, 10.39], "O64": [8.47, 2.04, 10.32], "O69": [0.52, 10.14, 5.48], "O71": [6.66, 7.26, 5.54], "O72": [8.04, 1.83, 7.63], "O73": [4.86, 5.6, 4.52], "O74": [9.49, 8.11, 8.39], "O75": [6.39, 8.21, 10.42], "O77": [0.62, 7.14, 1.57], "O78": [1.95, 5.9, 8.78], "O89": [11.7, 9.75, 8.82], "O90": [5.01, 8.08, 7.68], "O91": [5.9, 4.53, 2.72], "O92": [1.77, 1.41, 1.79], "O93": [11.85, 7.47, 7.27], "O96": [8.83, 6.52, 6.41], "O100": [10.57, 4.7, 7.31], "O103": [1.4, 7.25, 4.19], "Ga105": [1.56, 6.45, 5.81]}}], "notes_on_the_results": {"warnings": ["A later check found that this learned potential's quench tends to leave Nb₂O₅ too open. We haven't tested how that affects the defects."]}}